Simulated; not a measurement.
{"formula": "NaSrHoBr6", "space_group": "P-31c", "property": "relaxed structure and formation energy", "method": {"name": "r²SCAN+rVV10", "program": "our DFT code"}, "notes": ["A learned potential took the relaxation's first steps, and DFT finished it. No distortion of lower symmetry was looked for, except any that an order of spins or orbitals brings, so the crystal may be unstable against one.", "The hull is built from a list of measured and predicted phases of these elements, in the same method. Most of those were relaxed by a learned potential and then loosely by DFT, which in a few left the potential's cell as it was.", "Our list of phases has no other structure of this formula, so none was compared.", "Ho is calculated as trivalent, with its 4f electrons held in the core, so their moment and levels are left out. Its PAW file is pslibrary's, regenerated with an added f projector that was set by agreement with VASP.", "Holding 4f in the core leaves false steps in formation energy from one lanthanide to the next. The energy above the hull mostly cancels these steps. A frozen 4f shell overstates the lanthanides' contraction. In our r²SCAN tests against measured cells, insulators' volumes were typically 2% too large with Pr or Nd and 1 to 2% too small with Dy to Tm, against 0.5% too large with Y, La or Lu.", "The gap in r²SCAN+rVV10 is usually too narrow, but the 4f levels that are left out, above all Pr's and Tb's, can really lie inside a wide gap, and make the real one narrower still."], "values": {"formation_energy_eV_per_atom": -2.131, "energy_above_hull_meV_per_atom": 23, "band_gap_eV": 4.63, "gap_is_direct": false, "least_direct_gap_eV": 4.77, "density_g_per_cm3": 4.2, "volume_Å3_per_atom": 33.13, "magnetic_order_without_4f_moments": "none", "dimensions_of_bonding": 3, "is_polar": false, "nearest_neighbours_Å": {"Ho–Br": 2.78, "Na–Br": 2.99, "Sr–Br": 3.03}, "neighbours": {"Na": "6 Br at 2.99 Å [NaBr₆ octahedron, angles 85 to 95°]", "Sr": "6 Br at 3.03 Å [SrBr₆ octahedron, angles 81 to 95°]", "Ho": "6 Br at 2.78 Å [HoBr₆ octahedron]", "Br": "1 Ho at 2.78 Å, 1 Na at 2.99 Å and 1 Sr at 3.03 Å"}, "lowest_mixture_of_other_formulas": [{"formula": "HoBr3", "space_group": "C2/m", "share_of_atoms": 0.444, "formation_energy_eV_per_atom": -2.129, "structure_is_by_analogy": true}, {"formula": "SrBr2", "space_group": "P4/n", "share_of_atoms": 0.333, "formation_energy_eV_per_atom": -2.424, "structure_is_from": "the Materials Project"}, {"formula": "NaBr", "space_group": "Fm-3m", "share_of_atoms": 0.222, "formation_energy_eV_per_atom": -1.8, "structure_is_from": "the Materials Project"}], "energy_above_that_mixture_meV_per_atom": 23}, "structure": {"cell": {"a": 7.382, "c": 12.635}, "sites": [["Na", "2b", 0, 0, 0], ["Sr", "2c", "1/3", "2/3", 0.25], ["Ho", "2d", "2/3", "1/3", 0.25], ["Br", "12i", 0.0266, 0.3572, 0.6238]], "relaxed_in": "r²SCAN+rVV10", "before_relaxation": {"source": "a calculated one from the Alexandria database", "space_group": "P-31c", "cell": {"a": 7.527, "c": 13.146}, "sites": [["Na", "2b", 0, 0, 0], ["Sr", "2c", "1/3", "2/3", 0.25], ["Ho", "2d", "2/3", "1/3", 0.25], ["Br", "12i", 0.0271, 0.3619, 0.6278]]}}, "notes_on_the_results": {"notes": ["Through its 6 Br, Na shares corners with 6 Sr and 6 Ho. Through its 6 Br, Sr shares edges with 3 Ho, and corners with 6 Na. Through its 6 Br, Ho shares edges with 3 Sr, and corners with 6 Na.", "The formation energy is relative to bcc Na, fcc Sr (ferromagnetic in r²SCAN+rVV10, unlike the real metal; the moments lower that metal by about 8 meV per Sr atom), hcp Ho (taken without spin, though weak 5d moments would lower that metal by about 20 meV per atom in r²SCAN with 4f frozen) and solid Br₂.", "No moments survive from a start with parallel spins.", "The band gap is indirect, from Γ to M. The least direct gap lies at M."], "on_the_method": {"known_error": "On compounds with a large volume per atom in our tests, it missed measured formation enthalpies by 0.06 eV per atom and volumes by 1.7% on average. Its competing phases and elements may have used any of our builds. Put on one zero, their energies agreed within 0.13 meV per atom in nine of ten, but about one magnetic run in fifty ended in another state."}}, "run_times": {"relaxation_and_ground_state": ["The learned potential PET-OMat, first guess at the structure, which DFT may not use (18 atoms): 9 s on 4 vCPUs (AMD EPYC).", "Our DFT code, r²SCAN+rVV10 single point (18 atoms, 18 k-points, spin-polarised): 11 s on 4 vCPUs (AMD EPYC).", "Our DFT code, r²SCAN+rVV10 single point (18 atoms, 75 k-points): 5 s on 16 vCPUs (AMD EPYC).", "Our DFT code, r²SCAN+rVV10 relaxation (18 atoms, 18 k-points, 6 steps): 12 s on 16 vCPUs (Intel Xeon).", "Our DFT code, r²SCAN+rVV10 single point with band energies (18 atoms, 18 k-points, bands at 25 k-points): 9 s on 16 vCPUs (Intel Xeon).", "Our DFT code, r²SCAN+rVV10 single point with band energies (18 atoms, 18 k-points, bands at 9 k-points): 8 s on 4 vCPUs (AMD EPYC).", "Together these used 8.8 vCPU-minutes."]}}